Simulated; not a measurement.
{"formula": "La2In3Sn", "space_group": "Pmm2", "property": "Mössbauer parameters", "of": {"nucleus": "119Sn"}, "method": {"name": "r²SCAN", "program": "dft", "known_error": "In our tests its isomer shifts missed 27 measured ones by 0.12 mm/s on average, and its splittings were typically a quarter off, and too large for tin(II)."}, "notes": ["The parameters are for atoms at rest. Velocities are for the γ ray of 23.87 keV. The splitting has the sign of eQVzz, for the excited level's tabulated quadrupole moment Q of −132 mb (Stone, IAEA, INDC(NDS)-0833, 2021).", "The isomer shift is against CaSnO₃ or SnO₂, from the density at the nucleus by a straight line that is fitted to the measured shifts of 27 sites. How well it ranks similar crystals hasn't been tested.", "Spin–orbit coupling is left out, which can move the gradients at and beside In and Sn. In our tests it moved some heavy elements' by next to nothing, and Bi's in Bi₂Se₃ by over half."], "structure": {"cell": {"a": 4.471, "b": 4.777, "c": 8.264}, "sites": [["La", "1a", 0, 0, 0], ["La", "1b", 0, 0.5, 0.4901], ["In", "1c", 0.5, 0, 0.3335], ["In", "1c", 0.5, 0, 0.665], ["In", "1d", 0.5, 0.5, 0.8238], ["Sn", "1d", 0.5, 0.5, 0.1592]], "relaxed_in": "r²SCAN", "starting_structure": "a calculated one from the Alexandria database"}, "values": {"sites": {"Sn": {"isomer_shift_mm_per_s": 1.76, "quadrupole_splitting_mm_per_s": 0.95, "Vzz_1e21_V_per_m2": -11.5, "asymmetry": 0.14, "Vzz_axis": "along a"}}}, "ground_state": {"method": "r²SCAN", "program": "dft", "energy_above_hull_meV_per_atom": 63, "magnetic_order": "none"}, "notes_on_the_results": {"notes": ["By Löwdin's projections, Sn's valence shell holds 1.22 s and 2.89 p electrons, of which the p orbital along the axis of Vzz holds 1.11 electrons, and the two across it 0.89 each on average. These counts move charge from anions to cations, so they compare only between sites with like neighbours, and to about 0.03 electron. In our tests such counts followed large changes of a gradient, but not always those of about 10%. In a few test crystals an s electron was worth about +3.6 mm/s of shift, and a p electron −0.4."]}, "run_times": {"this_property": ["r²SCAN single point with electric field gradients (6 atoms, 2,184 k-points): 38 s on 16 vCPUs (AMD EPYC).", "r²SCAN single point with electric field gradients (6 atoms, 1,056 k-points): 65 s on 4 vCPUs (Intel Xeon).", "r²SCAN single point (6 atoms, 540 k-points): 51 s on 4 vCPUs (Intel Xeon).", "Together these used 18 vCPU-minutes."]}}